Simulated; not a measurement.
{"formula": "EuCu2SiS4", "space_group": "I-42m", "property": "magnetocrystalline anisotropy and orbital moments", "method": {"name": "r²SCAN with spin–orbit coupling, in the projected form, by second variation, and then self-consistently", "program": "dft", "known_error": "On insulators of Gd and Eu in our tests, the results that passed our checks missed the measured anisotropy by up to 0.4 meV for each such atom. r²SCAN has no unique form for spins that can tilt. On 60 random magnets with small cells, in the DFT code but with older PAW data and coarser k-meshes, the spin–orbit part in its multicollinear form, which we trust less, differed from the projected form's by a median of 21%, and had the other sign for 6."}, "notes": ["These values belong to the calculated collinear order, which may well not be the real one, and another order would have others.", "A half-filled f shell has next to no orbital moment, so its own anisotropy is small. In our tests on gadolinium and on compounds of it and of europium, the results that passed our checks missed the measured anisotropy by up to 0.4 meV for each such atom in insulators, in r²SCAN, and by up to 1.8 in metals, in PBEsol. Semilocal functionals put europium's filled f levels too high, so where they come near the Fermi level the miss can be larger. In our tests on its compounds they mostly came so near that no result passed them.", "The anisotropy is for 0 K, and includes the dipolar energy. We haven't tested the orbital moments against measurements.", "The remaining notes are on the crystal's structure and ground state.", "r²SCAN can make the volume of a compound of divalent Eu 5% too small.", "r²SCAN puts europium's filled 4f states too high, so the real gap may be much wider than r²SCAN's.", "r²SCAN can choose the wrong magnetic order, or give one to a crystal that really has none."], "caution": "Some of these results are doubtful; see the notes after them.", "values": {"anisotropy_constant_MJ_per_m3": -0.36, "anisotropy_energy_meV_per_magnetic_atom": -0.35, "easy_plane_at_right_angles_to": "c", "direction_is_clear_of_the_known_error": false, "spin_magnetisation_T": 0.53, "orbital_moments_μB": {"spins along c": {"Eu": -0.019}, "spins along [110]": {"Eu": -0.027}}}, "structure": {"cell": {"a": 6.195, "c": 8.073}, "sites": [["Eu", "2a", 0, 0, 0], ["Cu", "4d", 0, 0.5, 0.25], ["Si", "2b", 0, 0, 0.5], ["S", "8i", 0.1968, 0.1968, 0.3461]], "relaxed_in": "r²SCAN", "starting_structure": "a calculated one from the Alexandria database"}, "ground_state": {"method": "r²SCAN", "program": "dft", "energy_above_hull_meV_per_atom": 28, "magnetic_order": "ferromagnetic", "kind_of_order_is_decided_in_this_method": false}, "notes_on_the_results": {"notes": ["Spin–orbit coupling is added to the collinear state by second variation, and then self-consistently. In r²SCAN the spin moments within atomic spheres are Eu 6.85 μB. Without spin–orbit coupling, and on a rough k-mesh, the gap is about 1.0 eV. With the coupling, the narrowest in the self-consistent runs is 0.48 eV.", "The spins come out lying in the plane at right angles to c. Along c they cost 0.347 meV per magnetic atom more, so K = −0.358 MJ/m³, to within about 0.012 from the k-points and their smearing. K is less than semilocal functionals can miss by for half-filled f shells, so which direction is easier isn't settled.", "In meV per magnetic atom, the energy along [110] less that along c is made of −0.320 from spin–orbit coupling in second variation, −0.026 from making it self-consistent and +0.000 from the dipolar fields between the atoms (without a sample's shape). Half the change in each element's spin–orbit energy is Eu −0.354, Cu +0.004, Si +0.000, S +0.000. That splits what two elements cause together equally between them, and would add up to the first part if second order were exact.", "Orbital moments are means over a site's atoms, projected on orthogonalised (Löwdin) atomic orbitals, in second variation, and positive where parallel to the atom's spin.", "The anisotropy field 2|K|/M would be 1.71 T, but no field, magnetic hardness or energy product is given as a value, since K's sign isn't settled.", "The dipolar part is summed over the spin density of the run without spin–orbit coupling. It leaves out each atom's field on itself, taking an atom to be all the points that lie nearest to it. With touching spheres as the atoms, it would be −0.001 meV per magnetic atom, in place of +0.000.", "In its projected form, r²SCAN sees the spin density only along the direction that is being tested, so a tilt of the spins away from that direction has no exchange field.", "The finest k-mesh has 1,000 points, with a smearing of 0.05 eV. The directions are compared by their free energies at that smearing. The PAW data and the cutoff, of 495 eV, are the defaults of the DFT code.", "The remaining notes are on the crystal's structure and ground state.", "The magnetic order is undecided, since the lowest states are too close to rank with confidence.", "The gap depends on the order: in r²SCAN and on the same k-points, another state, with opposed spins and no net moment, has a gap that is 0.08 eV wider."]}, "run_times": {"this_property": ["r²SCAN single point (8 atoms, 5×5×5 k-mesh, spin-polarised): 14 s on 8 vCPUs (Intel Xeon).", "NumPy and SciPy, dipolar sum over the spin density: 4 s on 8 vCPUs (Intel Xeon).", "r²SCAN single point with force-theorem magnetic anisotropy, continued from the converged state (8 atoms, 5×5×5 k-mesh, 10×10×10 k-mesh for the non-self-consistent bands, spin-polarised): 92 s on 8 vCPUs (Intel Xeon).", "r²SCAN+SOC single point, 2 runs (8 atoms, 10×10×10 k-mesh, non-collinear): 2.7 to 4.0 min each on 8 vCPUs (Intel Xeon).", "Together these used 68 vCPU-minutes."]}}